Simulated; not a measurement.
{"formula": "Cs2TiI4Cl2", "space_group": "C2/m", "property": "effective masses", "method": {"name": "r²SCAN+rVV10 without spin–orbit coupling or phonons, as the bare bands' conductivity masses, averaged over each edge's carriers at 300 K", "program": "The DFT code and BoltzTraP2 26.3.1"}, "notes": ["A carrier's mass is the harmonic mean over directions.", "The distance to the next band is the least at one k-point, among the states within 0.1 eV of the edge.", "Spin–orbit coupling on its heavy atoms can change the masses markedly.", "Coordinates of k are in the reciprocal axes of the conventional cell.", "The remaining notes are on the crystal's structure and ground state.", "The gap of a halide in r²SCAN+rVV10 is typically 25 to 35% too narrow, by our tests.", "With spin–orbit coupling a gap in r²SCAN+rVV10 is usually too narrow, so it needn't be nearer the real one than the gap without."], "caution": "Some of these results are doubtful; see the notes after them.", "values": {"electron_mass_mₑ": 3.1, "electron_masses_by_direction_mₑ": {"along b": 1.1, "at 16° from a": 23, "at 16° from the normal to the ab plane": 47}, "electron_density_of_states_mass_mₑ": 5.6, "effective_density_of_conduction_states_at_300_K_per_cm3": 3.3e+20, "conduction_bottom_at": "zone-boundary point k = (1, 0, −0.5)", "distance_to_the_next_conduction_band_eV": 0.13, "hole_mass_mₑ": 1.5, "hole_masses_by_direction_mₑ": {"along b": 0.57, "at 8° from a": 7.5, "at 8° from the normal to the ab plane": 16}, "hole_density_of_states_mass_mₑ": 4.3, "effective_density_of_valence_states_at_300_K_per_cm3": 2.2e+20, "valence_top_at": "near k = (0, 0, 0.33)", "distance_to_the_next_valence_band_eV": 0.04}, "structure": {"cell": {"a": 13.059, "b": 7.972, "c": 6.53, "beta": 97.97}, "sites": [["Cs", "4i", 0.3404, 0, 0.6952], ["Ti", "2a", 0, 0, 0], ["I", "8j", 0.0982, 0.2458, 0.7964], ["Cl", "4i", 0.1377, 0, 0.2642]], "relaxed_in": "r²SCAN+rVV10", "starting_structure": "a calculated one from the Alexandria database"}, "ground_state": {"method": "r²SCAN+rVV10", "program": "dft", "energy_above_hull_meV_per_atom": 35, "magnetic_order": "none"}, "notes_on_the_results": {"notes": ["With spin–orbit coupling the valence top is at Γ, so the holes' masses may differ from these."], "on_the_method": {"known_error": "We have no test on bands as narrow as its electrons', whose masses depend strongly on the functional, and whose real carriers often hop as small polarons, while in our tests the holes' masses of nine semiconductors were 13% off HSE06's."}}, "run_times": {"this_property": ["r²SCAN+rVV10 single point with band energies, 5 runs (9 atoms, 30 k-points): from 10 s (bands at 55 k-points) to 26 s (bands at 320 k-points) on 16 vCPUs (Intel Xeon), summing to 86 s.", "r²SCAN+rVV10 single point with band energies (9 atoms, 30 k-points, bands at 1 k-point): 15 s on 4 vCPUs (Intel Xeon).", "BoltzTraP2, band interpolation and Boltzmann transport (9 atoms, 7 bands, 557 irreducible k-points): 6 s on 4 vCPUs (AMD EPYC).", "Together these used 24 vCPU-minutes."]}}